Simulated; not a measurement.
{"formula": "Ti3TaC2As2", "space_group": "P3m1", "property": "electric field gradients and quadrupole couplings", "method": {"name": "r²SCAN", "program": "dft", "known_error": "In our tests on 74 crystals, 83 quadrupole couplings of various elements lay typically 10% from the measured ones, and within 25% four times in five, though small ones can be far off."}, "notes": ["The gradients are for atoms at rest. Vzz is the tensor's principal value of largest size. A coupling is the size of eQVzz/h, for the isotope's tabulated quadrupole moment Q (Stone, IAEA, INDC(NDS)-0833, 2021). A site's number counts its element's sites in the structure's order.", "Spin–orbit coupling is left out, which can move the gradients at and beside Ta. In our tests it moved some heavy elements' by next to nothing, and Bi's in Bi₂Se₃ by over half."], "caution": "Some of these results are doubtful; see the notes after them.", "values": {"sites": {"Ti1": {"Vzz_1e21_V_per_m2": 0.24, "asymmetry": 0.0, "isotope": "49Ti", "quadrupole_coupling_size_MHz": 1.44, "highest_NQR_line_MHz": 0.31}, "Ti2": {"Vzz_1e21_V_per_m2": -0.09, "asymmetry": 0.0, "isotope": "49Ti", "quadrupole_coupling_size_MHz": 0.529, "highest_NQR_line_MHz": 0.113}, "Ti3": {"Vzz_1e21_V_per_m2": 0.35, "asymmetry": 0.0, "isotope": "49Ti", "quadrupole_coupling_size_MHz": 2.06, "highest_NQR_line_MHz": 0.442}, "Ta": {"Vzz_1e21_V_per_m2": -1.52, "asymmetry": 0.0, "isotope": "181Ta", "quadrupole_coupling_size_MHz": 116, "highest_NQR_line_MHz": 25.0}, "C1": {"Vzz_1e21_V_per_m2": 0.21, "asymmetry": 0.0}, "C2": {"Vzz_1e21_V_per_m2": 0.19, "asymmetry": 0.0}, "As1": {"Vzz_1e21_V_per_m2": -4.82, "asymmetry": 0.0, "Vzz_axis": "along c", "isotope": "75As", "quadrupole_coupling_size_MHz": 36.2, "highest_NQR_line_MHz": 18.1}, "As2": {"Vzz_1e21_V_per_m2": -8.45, "asymmetry": 0.0, "Vzz_axis": "along c", "isotope": "75As", "quadrupole_coupling_size_MHz": 63.5, "highest_NQR_line_MHz": 31.8}}}, "structure": {"cell": {"a": 3.245, "c": 11.832}, "sites": [["Ti", "1a", 0, 0, 0], ["Ti", "1a", 0, 0, 0.306], ["Ti", "1b", "1/3", "2/3", 0.4966], ["Ta", "1b", "1/3", "2/3", 0.8068], ["C", "1c", "2/3", "1/3", 0.4013], ["C", "1c", "2/3", "1/3", 0.9059], ["As", "1a", 0, 0, 0.6498], ["As", "1b", "1/3", "2/3", 0.1532]], "relaxed_in": "r²SCAN", "starting_structure": "a calculated one from the Open Quantum Materials Database"}, "ground_state": {"method": "r²SCAN", "program": "dft", "energy_above_hull_meV_per_atom": 31, "magnetic_order": "none"}, "notes_on_the_results": {"notes": ["By Löwdin's projections, As1's p orbital along the axis of Vzz holds 1.33 electrons, and the two across it 1.23 each on average; As2's p orbital along the axis of Vzz holds 1.37 electrons, and the two across it 1.23 each on average. These counts move charge from anions to cations, so they compare only between sites with like neighbours, and to about 0.03 electron. In our tests an imbalance of under 0.2 electron followed the gradient poorly.", "At Ti1, Ti2, Ti3, Ta, C1 and C2, a coarser mesh of k-points may change the gradient by up to a quarter, or by 0.04 × 10²¹ V/m² where it is small."]}, "run_times": {"this_property": ["r²SCAN single point with electric field gradients, 2 runs (8 atoms): 23 s (2,178 k-points) and 28 s (4,375 k-points) on 16 vCPUs (AMD EPYC).", "r²SCAN single point (8 atoms, 972 k-points): 38 s on 4 vCPUs (AMD EPYC).", "Together these used 16 vCPU-minutes."]}}